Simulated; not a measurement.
{"formula": "AcCoN3", "space_group": "C2/m", "property": "relaxed structure and formation energy", "method": {"name": "r²SCAN", "program": "dft", "known_error": "On compounds other than oxides and halides in our tests, it missed measured formation enthalpies by 0.06 eV per atom and volumes by 1.6% on average."}, "notes": ["A learned potential took the relaxation's first steps, and DFT finished it. No distortion of lower symmetry was looked for, except any that an order of spins or orbitals brings, so the crystal may be unstable against one.", "The values with spin–orbit coupling rest on a further run, with no atom moved. All the others leave it out.", "The hull is built from a list of measured and predicted phases of these elements, in the same method. Most of those were relaxed by a learned potential and then loosely by DFT, which in a few left the potential's cell as it was.", "In our tests the cohesive energies of 22 transition metals missed by 0.4 eV per atom on average, and a compound carries its elements' errors in proportion.", "A label such as N1 counts that element's sites, in the structure's order.", "Our list of phases has no other structure of this formula, so none was compared.", "Actinium has no stable isotope, so this crystal is radioactive."], "caution": "Some of these results are doubtful; see the notes after them.", "structure": {"cell": {"a": 10.821, "b": 4.227, "c": 7.481, "beta": 101.05}, "sites": [["Co", "4i", 0.0384, 0, 0.1518], ["Ac", "4i", 0.3338, 0, 0.2091], ["N", "4i", 0.1016, 0, 0.3716], ["N", "4i", 0.1323, 0, 0.9711], ["N", "4i", 0.1505, 0, 0.5265]], "relaxed_in": "r²SCAN", "before_relaxation": {"source": "a calculated one, made by putting other elements into a structure from the Materials Project or the Crystallography Open Database and relaxing it with the learned potential PET-OMat", "space_group": "C2/m", "cell": {"a": 10.865, "b": 4.229, "c": 7.593, "beta": 103.07}, "sites": [["Co", "4i", 0.0401, 0, 0.1523], ["Ac", "4i", 0.3368, 0, 0.2066], ["N", "4i", 0.1028, 0, 0.3771], ["N", "4i", 0.1328, 0, 0.9729], ["N", "4i", 0.1465, 0, 0.5355]]}}, "values": {"formation_energy_eV_per_atom": -0.57, "energy_above_hull_meV_per_atom": 0, "cohesive_energy_eV_per_atom": 5.09, "band_gap_eV": 0.7, "gap_is_direct": false, "least_direct_gap_eV": 0.73, "density_g_per_cm3": 6.49, "volume_Å3_per_atom": 16.79, "magnetic_order": "none", "formation_energy_with_spin_orbit_eV_per_atom": -0.567, "band_gap_with_spin_orbit_eV": 0.69, "least_direct_gap_with_spin_orbit_eV": 0.73, "dimensions_of_bonding": 3, "is_polar": false, "nearest_neighbours_Å": {"N–N": 1.18, "Co–N": 1.66, "Ac–N": 2.54}, "neighbours": {"Co": "3 N (1 at 1.66, 1 at 1.84 and 1 at 1.90 Å), 1 Co at 2.26 Å and 3 Ac (1 at 3.14 and 2 at 3.15 Å) [CoN₃ trigonal plane]", "Ac": "6 N at 2.54 to 2.99 Å, 3 Co (1 at 3.14 and 2 at 3.15 Å) and 2 Ac at 3.92 Å [distorted AcN₆ trigonal prism; 1 more N at 3.37 Å]", "N1": "1 N at 1.18 Å, 1 Co at 1.66 Å (N–N–Co 178°) and 1 Ac at 2.99 Å", "N2": "2 Co at 1.84 and 1.90 Å (75° apart) and 3 Ac (1 at 2.54 and 2 at 2.57 Å)", "N3": "1 N at 1.18 Å and 2 Ac at 2.88 Å"}, "lowest_mixture_of_other_formulas": [{"formula": "AcN2", "space_group": "C2/c", "share_of_atoms": 0.6, "formation_energy_eV_per_atom": -0.937, "structure_is_from": "Alexandria"}, {"formula": "N2", "space_group": "Pa-3", "share_of_atoms": 0.2, "formation_energy_eV_per_atom": -0.016, "structure_is_from": "the Materials Project"}, {"formula": "Co", "share_of_atoms": 0.2}], "energy_above_that_mixture_meV_per_atom": -5}, "notes_on_the_results": {"notes": ["With a gap as narrow as this crystal's, r²SCAN can put the wrong valley lowest, as it does in Ge.", "Through its 3 N, Co shares edges with 1 Co and 1 Ac, and corners with 5 Ac. Through its 6 N, Ac shares edges with 1 Co and 4 Ac, and corners with 5 Co.", "The formation energy is relative to ferromagnetic fcc Co (lower in r²SCAN than its usual form), fcc Ac and N₂ molecules.", "The relaxed crystal is itself among the listed phases, one built by analogy with a form of LaCoN₃.", "No lower state came from starting with parallel or opposed spins.", "The band gap is indirect, from a point near k = (1, 0.24, −0.47) to a point near k = (0, 0.54, 0). The least direct gap lies at a point near k = (1.04, 0, −0.17). Here k is in the reciprocal axes of the conventional cell.", "At its size, the gap in r²SCAN is typically 20 to 40% too narrow, by our tests, and can be under half the real one."]}, "run_times": {"relaxation_and_ground_state": ["r²SCAN single point, 6 runs (10 atoms): from 15 s (72 k-points, light settings) to 3.9 min (72 k-points, spin-polarised, light settings) on 4 vCPUs, summing to 9.2 min.", "r²SCAN single point, 6 runs (spin-polarised, light settings): from 14 s (10 atoms, 192 k-points) to 60 s (20 atoms, 96 k-points) on 16 vCPUs, summing to 3.4 min.", "r²SCAN relaxation, 5 runs: from 87 s (10 atoms, 120 k-points, 15 steps) to 5.5 min (20 atoms, 60 k-points, spin-polarised, 13 steps) on 16 vCPUs, summing to 19 min.", "r²SCAN single point with band energies, 2 runs (10 atoms, 162 k-points): 8 s (bands at 80 k-points) and 26 s (bands at 237 k-points) on 16 vCPUs.", "r²SCAN single point with band energies (10 atoms, 162 k-points, bands at 11 k-points): 44 s on 4 vCPUs (Intel Xeon).", "r²SCAN+SOC single point with band energies (10 atoms, 72 k-points, bands at 14 k-points): 40 s on 16 vCPUs (Intel Xeon).", "Together these used 6.9 vCPU-hours."]}}